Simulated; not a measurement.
{"material": "amorphous Zn₆₀Sn₃₀In₁₀ oxide", "family": "amorphous oxide semiconductors", "design": {"base": "Zn", "second": "In", "second_percent": 10, "third": "Sn", "third_percent": 30, "fourth": null, "fourth_percent": 0}, "nominal_atomic_percent": {"In": 4.26, "O": 57.45, "Sn": 12.77, "Zn": 25.53}, "method": "One cell of this glass, which learned potentials quenched from the melt and DFT then relaxed. One cell's values scatter about the glass's. Springs kept the hot anions from pairing. So fast a quench leaves more disorder than a real glass has, and the composition may really crystallise or unmix. VASP then calculated the cells in r²SCAN+rVV10 at one k-point, without spin. A cell counts as relaxed if no force is over 0.15 eV/Å. A learned potential proposes how the ions follow a strain or a field, and directions in which it slides are pinned. That can leave one cell's modulus a fifth too high. The moduli are Voigt's averages, an upper bound. Neighbours are counted within 1.32 times the cation's usual distance to its three nearest anions, and their means are over the cations. The mean bond length averages each kind of bond's median. The formation energy is from the elements' crystals and molecules, whose runs had their own cutoff and k-meshes, with no correction. The electrons' responses are plain r²SCAN's. ε∞ is from our DFT code, by perturbation theory on a 3×3×3 mesh, with the cells as VASP had relaxed them. The ions' part of κ is VASP's, with Born charges from a finite field at one k-point. The spectrum is VASP's, of independent electrons on a 3×3×3 mesh, with the empty bands raised by HSE06's shift. Tauc's line is fitted where α is 30,000 to 200,000 per cm, and no gap is given where it ends well below the cells' lowest transitions. The index is at 633 nm, from our DFT code's ε∞, with that spectrum's dispersion.", "check_against_measurements": {"summary": "Against measurements on dense films and bulk glasses of oxides and oxynitrides, this method's mean error, and its root-mean-square error in a change, were: density 1% low and 5% (45 cases); Young's modulus 18% low and 21% (29 cases); index 1% high and 3% (34 cases); dielectric constant κ 3% low and 37% (76 cases); Tauc gap 13% low and 23% (31 cases, and 1 with no value). Over amorphous materials of all sorts, they were 1% high and 2% for 50 bond lengths, and 1% high and 13% for 53 coordination numbers. No formation energy or thermal conductivity was compared. Those cases had ε∞ from VASP's finite field at one k-point, so the index and κ with our DFT code's ε∞ haven't been compared with measurements.", "properties": {"density": {"bar": "met", "least_change_taken_as_resolved": "12%"}, "Young's modulus": {"bar": "missed, with an error in a change of 21% (23% among films), against a bar of 11% and 64% for predicting no change", "least_change_taken_as_resolved": "26%"}, "refractive index": {"bar": "missed, with an error in a change of 4.1% among films, against a bar of 3.5% and 19% for predicting no change", "least_change_taken_as_resolved": "7%"}, "dielectric constant κ": {"bar": "missed, with an error in a change of 37% (45% among films), against a bar of 15% and 90% for predicting no change", "least_change_taken_as_resolved": "57%"}, "mean bond length": {"bar": "missed, with an error in a change of 2.7% among films, against a bar of 2% and 22% for predicting no change", "least_change_taken_as_resolved": "4%"}, "mean coordination number": {"bar": "missed, with an error in a change of 13% (15% among films), against a bar of 10% and 69% for predicting no change", "least_change_taken_as_resolved": "17%"}}}, "atoms_in_the_cell": {"In": 4, "O": 58, "Sn": 13, "Zn": 26}, "density_g_per_cm3": 6.187, "youngs_modulus_gpa": 122.296, "mean_coordination": 4.93, "mean_bond_length_angstrom": 2.037, "formation_energy_ev_per_atom": -1.671, "static_dielectric_constant": 14.889, "refractive_index": 2.146, "bulk_modulus_gpa": 128.263, "shear_modulus_gpa": 45.596, "electronic_dielectric_constant": 4.321, "hse06_gap_between_levels_at_gamma_ev": 2.113, "failures": [], "structure_from_the_learned_potential": {"cubic_cell_side_angstrom": 10.774, "positions_angstrom": {"In": [[6.949, 7.893, 1.969], [10.219, 7.397, 0.639], [10.29, 1.967, 3.167], [0.17, 0.169, 5.829]], "O": [[1.107, 0.617, 3.99], [6.636, 9.341, 0.496], [6.363, 10.67, 5.618], [5.63, 4.883, 5.885], [0.496, 2.413, 6.903], [8.197, 2.417, 7.4], [9.398, 1.45, 5.108], [8.445, 6.528, 4.864], [9.035, 7.704, 2.444], [3.969, 8.24, 0.489], [5.716, 6.185, 0.961], [2.67, 1.814, 8.809], [3.325, 3.322, 0.24], [4.761, 9.592, 3.102], [4.182, 9.78, 7.401], [6.467, 3.314, 0.449], [6.646, 2.311, 4.483], [8.422, 7.303, 7.852], [8.384, 4.232, 9.745], [1.013, 8.34, 1.966], [3.982, 2.668, 6.787], [1.613, 10.12, 7.054], [2.533, 5.927, 10.556], [2.811, 4.096, 4.851], [10.757, 5.521, 1.677], [8.09, 6.912, 10.754], [5.536, 7.653, 6.049], [9.604, 9.017, 10.051], [5.192, 3.849, 2.998], [2.815, 0.341, 1.557], [9.742, 10.392, 7.5], [8.455, 1.23, 10.263], [7.483, 10.318, 2.935], [2.678, 7.768, 4.728], [10.201, 8.973, 4.968], [9.873, 5.125, 6.959], [5.618, 7.677, 9.071], [0.545, 7.629, 7.384], [8.648, 2.373, 1.929], [0.418, 3.312, 10.469], [0.298, 6.389, 4.569], [9.681, 3.88, 4.24], [2.74, 5.685, 2.37], [5.772, 6.991, 3.415], [7.903, 5.121, 2.355], [1.82, 8.472, 9.589], [10.135, 10.754, 2.064], [5.108, 4.998, 8.919], [10.708, 6.234, 9.74], [1.287, 2.911, 2.402], [5.605, 1.022, 1.729], [3.285, 7.2, 7.848], [4.127, 1.508, 4.226], [2.214, 4.522, 8.142], [5.388, 2.045, 8.912], [4.131, 10.583, 10.025], [7.051, 9.985, 8.378], [0.628, 0.4, 9.8]], "Sn": [[1.642, 4.339, 1.004], [3.895, 3.42, 8.911], [3.874, 8.798, 9.159], [7.275, 5.09, 0.433], [1.635, 6.378, 8.745], [0.396, 9.502, 8.58], [9.76, 7.15, 6.222], [9.571, 5.731, 3.329], [4.747, 3.335, 4.99], [9.609, 3.301, 6.185], [5.816, 0.441, 3.786], [7.535, 8.407, 9.445], [4.639, 10.071, 1.121]], "Zn": [[4.684, 5.625, 2.534], [4.552, 8.151, 4.4], [9.892, 0.021, 0.179], [4.833, 2.812, 1.318], [2.475, 0.916, 10.502], [7.253, 3.355, 2.948], [4.539, 6.27, 10.256], [7.037, 2.82, 9.242], [2.172, 5.762, 4.282], [9.168, 9.535, 3.383], [2.579, 1.728, 3.193], [4.229, 0.892, 7.75], [9.181, 5.655, 8.719], [0.929, 8.178, 3.94], [6.595, 6.287, 5.064], [2.685, 8.635, 6.467], [1.235, 10.271, 2.256], [7.565, 1.298, 5.927], [9.402, 2.913, 0.185], [2.477, 7.328, 1.261], [6.065, 9.272, 6.88], [5.037, 6.203, 7.343], [8.389, 0.583, 8.42], [7.546, 0.731, 1.246], [0.787, 2.299, 8.863], [2.13, 3.398, 6.486]]}}, "structure_relaxed_by_dft": {"cubic_cell_side_angstrom": 10.751, "positions_angstrom": {"In": [[6.932, 7.96, 2.003], [10.194, 7.392, 0.634], [10.252, 1.958, 3.157], [0.184, 0.185, 5.822]], "O": [[1.1, 0.618, 3.978], [6.638, 9.366, 0.474], [6.353, 10.632, 5.604], [5.625, 4.86, 5.886], [0.486, 2.395, 6.876], [8.177, 2.424, 7.388], [9.37, 1.439, 5.092], [8.43, 6.523, 4.847], [9.022, 7.686, 2.432], [3.962, 8.233, 0.487], [5.703, 6.213, 0.965], [2.658, 1.813, 8.771], [3.303, 3.3, 0.236], [4.733, 9.562, 3.085], [4.18, 9.747, 7.376], [6.443, 3.324, 0.488], [6.632, 2.29, 4.465], [8.397, 7.303, 7.818], [8.363, 4.224, 9.741], [1.012, 8.331, 1.963], [3.993, 2.655, 6.776], [1.623, 10.108, 7.048], [2.523, 5.913, 10.534], [2.811, 4.071, 4.836], [10.742, 5.519, 1.667], [8.082, 6.908, 10.71], [5.525, 7.624, 6.038], [9.587, 9.009, 10.022], [5.167, 3.841, 3.002], [2.811, 0.36, 1.552], [9.725, 10.363, 7.472], [8.434, 1.239, 10.231], [7.441, 10.204, 2.927], [2.671, 7.732, 4.723], [10.191, 8.958, 4.973], [9.862, 5.116, 6.947], [5.61, 7.667, 9.051], [0.555, 7.614, 7.366], [8.613, 2.332, 1.921], [0.415, 3.319, 10.44], [0.298, 6.367, 4.566], [9.66, 3.872, 4.223], [2.737, 5.671, 2.367], [5.777, 6.982, 3.413], [7.904, 5.089, 2.337], [1.819, 8.461, 9.577], [10.098, 10.73, 2.062], [5.122, 4.977, 8.917], [10.678, 6.235, 9.714], [1.269, 2.908, 2.395], [5.599, 1.02, 1.737], [3.283, 7.173, 7.838], [4.111, 1.487, 4.227], [2.216, 4.508, 8.118], [5.384, 2.028, 8.909], [4.112, 10.57, 9.988], [7.037, 9.983, 8.353], [0.624, 0.413, 9.777]], "Sn": [[1.635, 4.337, 1.003], [3.898, 3.407, 8.883], [3.863, 8.778, 9.134], [7.247, 5.107, 0.431], [1.625, 6.358, 8.72], [0.4, 9.487, 8.562], [9.742, 7.136, 6.209], [9.552, 5.72, 3.315], [4.745, 3.314, 4.982], [9.581, 3.3, 6.165], [5.796, 0.425, 3.781], [7.52, 8.404, 9.42], [4.613, 10.066, 1.108]], "Zn": [[4.684, 5.622, 2.532], [4.538, 8.122, 4.391], [9.87, 0.029, 0.178], [4.8, 2.806, 1.325], [2.463, 0.938, 10.475], [7.219, 3.335, 2.914], [4.524, 6.257, 10.239], [7.028, 2.789, 9.281], [2.175, 5.742, 4.281], [9.164, 9.51, 3.392], [2.567, 1.741, 3.201], [4.232, 0.871, 7.745], [9.144, 5.644, 8.704], [0.927, 8.152, 3.929], [6.588, 6.26, 5.054], [2.69, 8.619, 6.447], [1.232, 10.26, 2.239], [7.546, 1.288, 5.922], [9.388, 2.914, 0.203], [2.477, 7.316, 1.265], [6.072, 9.232, 6.865], [5.03, 6.179, 7.331], [8.387, 0.598, 8.386], [7.52, 0.687, 1.221], [0.778, 2.305, 8.836], [2.128, 3.373, 6.472]]}}, "run_times": ["r²SCAN response to a field in our DFT code, 4 runs (99 to 101 atoms): 30 to 33 s each on one H100."]}